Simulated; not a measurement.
{"formula": "DyAgTe2", "space_group": "P-42_1m", "property": "band gap", "method": {"name": "HSE06, without phonons or spin–orbit coupling, but for the values that name the coupling", "program": "our DFT code", "known_error": "In our tests on 80 compounds of Cu or Ag, HSE06 missed the measured gap by 0.35 eV on average, and was usually too narrow."}, "notes": ["HSE06's band edges were sought on its k-mesh, at points where the ground state's bands lie at or near their edges, and where its own levels pointed to a narrower gap. So a place that symmetry doesn't fix is usually taken from those bands, and is only rough.", "Real 4f levels can lie within the gap, and absorb light below it.", "Coordinates of k are in the reciprocal axes of the conventional cell.", "The remaining notes are on the crystal's structure and ground state.", "Dy is calculated as trivalent, with its 4f electrons held in the core, so their moment and levels are left out. Its PAW file is pslibrary's, regenerated with an added f projector that was set by agreement with VASP.", "The ground state's values with spin–orbit coupling are our DFT code's without it, plus the changes that VASP finds in r²SCAN, since our DFT code can't add it with our PAW files that hold 4f electrons in the core."], "caution": "The crystal's structure or ground state is in some doubt; see the notes after the results.", "structure": {"cell": {"a": 7.088, "c": 4.623}, "sites": [["Ag", "2a", 0, 0, 0], ["Dy", "2c", 0, 0.5, 0.1953], ["Te", "4e", 0.203, 0.703, 0.7096]], "relaxed_in": "r²SCAN+rVV10", "starting_structure": "a calculated one from the Materials Project"}, "values": {"band_gap_eV": 1.42, "gap_type": "indirect", "valence_top_at": "Γ", "conduction_bottom_at": "near k = (0, 0, 0.06)", "least_direct_gap_eV": 1.46, "least_direct_gap_at": "near k = (0, 0, 0.03)", "band_gap_with_spin_orbit_eV": 1.35, "least_direct_gap_with_spin_orbit_eV": 1.39}, "ground_state": {"method": "r²SCAN+rVV10", "program": "our DFT code", "energy_above_hull_meV_per_atom": 0, "band_gap_eV": 1.05, "band_gap_with_spin_orbit_eV": 0.98, "magnetic_order_without_4f_moments": "none"}, "notes_on_the_results": {"notes": ["At their nearest, the two edges' k-points lie 0.08 Å⁻¹ apart.", "The gap with spin–orbit coupling is HSE06's, less the 0.07 eV that the coupling takes from the gap in VASP's r²SCAN on this structure. That is only an estimate. The least direct gap with it is estimated in the same way. The coupling can't be added in our DFT code, since our PAW files with 4f electrons in the core are only scalar-relativistic.", "The remaining notes are on the crystal's structure and ground state.", "Learned potentials relaxed some other structures of this formula and put them higher, and DFT didn't calculate them, so one may still be lower."]}, "run_times": {"this_property": ["Our DFT code, HSE06 single point with band energies (8 atoms, 64 k-points, bands at 3 k-points): 2.1 min on 16 vCPUs (Intel Xeon)."]}}